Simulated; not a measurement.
{"formula": "LaAgSn", "space_group": "P6_3/mmc", "property": "electric field gradients and quadrupole couplings", "method": {"name": "r²SCAN", "program": "dft", "known_error": "In our tests on 74 crystals, 83 quadrupole couplings of various elements lay typically 10% from the measured ones, and within 25% four times in five, though small ones can be far off."}, "notes": ["The gradients are for atoms at rest. Vzz is the tensor's principal value of largest size. A coupling is the size of eQVzz/h, for the isotope's tabulated quadrupole moment Q (Stone, IAEA, INDC(NDS)-0833, 2021).", "Spin–orbit coupling is left out, which can move the gradients at and beside Sn. In our tests it moved some heavy elements' by next to nothing, and Bi's in Bi₂Se₃ by over half."], "caution": "Some of these results are doubtful; see the notes after them.", "structure": {"cell": {"a": 4.78, "c": 8.254}, "sites": [["La", "2a", 0, 0, 0], ["Ag", "2c", "1/3", "2/3", 0.25], ["Sn", "2d", "1/3", "2/3", 0.75]], "relaxed_in": "r²SCAN", "starting_structure": "a guess, made by putting other elements into another crystal's structure, and relaxing or resizing it with learned potentials"}, "values": {"sites": {"La": {"Vzz_1e21_V_per_m2": -0.48, "asymmetry": 0.0, "Vzz_axis": "along c", "isotope": "139La", "quadrupole_coupling_size_MHz": 2.39, "highest_NQR_line_MHz": 0.512}, "Ag": {"Vzz_1e21_V_per_m2": 13.8, "asymmetry": 0.0}, "Sn": {"Vzz_1e21_V_per_m2": -4.76, "asymmetry": 0.0}}}, "ground_state": {"method": "r²SCAN", "program": "dft", "energy_above_hull_meV_per_atom": 14, "magnetic_order": "none"}, "notes_on_the_results": {"notes": ["At Ag and Sn, a coarser mesh of k-points may change the gradient by up to a quarter, or by 0.04 × 10²¹ V/m² where it is small.", "The remaining notes are on the crystal's structure and ground state.", "The crystal lies 14 meV per atom above another structure of this formula, one built by analogy with a form of PrAgSn, in space group P6_3mc."]}, "run_times": {"this_property": ["r²SCAN single point with electric field gradients (6 atoms, 2,890 k-points): 6 s on 16 vCPUs (AMD EPYC).", "r²SCAN single point with electric field gradients (6 atoms, 1,352 k-points): 19 s on 4 vCPUs (Intel Xeon).", "Together these used 2.9 vCPU-minutes."]}}